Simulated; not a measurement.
{"material": "amorphous Co₈₉P₁₁", "nominal_atomic_percent": {"Co": 89.0, "P": 11.0}, "how_its_cells_were_made": "The learned potential PET-OMat-S 1.0 cooled 4 melts of about 100 atoms (starting temperature 1500 to 1800 K) at 17 to 170 K/ps, with its pressure corrected to DFT's, to 45% of their starting temperature, and then to 300 K in a few ps. VASP, in r²SCAN at one k-point, with collinear spin from a ferromagnetic start, then relaxed each glass's atoms and volume at 0 K. So fast a quench leaves more disorder than a real glass has, and the composition may really crystallise or unmix.", "cell": "Number 1 of 4. One cell's values scatter about the glass's.", "atoms_in_the_cell": {"Co": 89, "P": 11}, "structure": {"method": "A learned potential's quench, relaxed in r²SCAN by VASP.", "cubic_cell_side_angstrom": 10.307, "positions_angstrom": {"Co": [[7.8, 5.02, 8.63], [3.81, 9.63, 6.11], [10.06, 5.73, 8.82], [3.53, 0.25, 9.87], [5.09, 8.87, 3.75], [1.87, 6.0, 4.6], [3.7, 3.06, 6.05], [4.61, 6.32, 1.16], [7.41, 3.81, 6.26], [1.99, 2.27, 9.83], [5.65, 4.55, 7.63], [7.51, 3.25, 2.88], [3.05, 7.33, 2.89], [6.32, 10.17, 5.73], [8.24, 3.68, 0.4], [6.51, 8.04, 1.83], [10.21, 7.77, 7.55], [8.51, 10.08, 5.0], [3.76, 7.33, 5.12], [4.61, 1.14, 4.84], [7.41, 2.8, 8.53], [5.08, 4.03, 2.19], [4.17, 5.91, 9.02], [10.12, 3.39, 9.22], [9.16, 4.7, 2.33], [3.9, 7.7, 7.46], [1.74, 8.18, 6.07], [6.2, 7.05, 7.89], [6.86, 5.39, 1.74], [7.79, 8.74, 7.0], [8.28, 6.21, 6.49], [0.81, 5.72, 6.7], [4.09, 2.15, 1.0], [0.7, 0.13, 10.21], [9.62, 3.86, 7.0], [6.45, 6.5, 10.08], [5.71, 2.02, 6.85], [5.25, 9.82, 8.05], [1.67, 3.11, 7.44], [2.29, 6.62, 0.56], [8.61, 9.41, 0.79], [1.04, 2.02, 3.66], [3.36, 4.37, 0.33], [0.7, 4.76, 0.65], [5.34, 6.35, 3.39], [9.17, 3.51, 4.56], [1.24, 8.82, 1.86], [4.68, 8.16, 9.77], [8.99, 1.44, 9.67], [8.01, 1.27, 1.46], [1.86, 9.62, 8.04], [8.35, 1.23, 6.99], [1.97, 7.12, 8.45], [1.42, 3.7, 5.28], [6.95, 8.8, 9.6], [5.82, 0.07, 0.78], [3.34, 2.68, 3.52], [5.63, 3.57, 4.59], [0.9, 4.27, 3.1], [3.84, 3.42, 8.48], [2.78, 9.61, 3.93], [7.47, 5.25, 4.27], [3.03, 5.08, 2.57], [7.27, 7.77, 4.51], [5.77, 1.77, 2.87], [3.79, 8.92, 1.46], [2.16, 1.08, 5.69], [3.19, 5.38, 6.81], [0.47, 6.55, 2.27], [9.09, 1.46, 3.49], [5.3, 1.73, 9.21], [10.27, 2.45, 1.31], [2.17, 0.81, 1.8], [9.15, 8.7, 2.95], [1.89, 4.85, 8.9], [9.86, 5.7, 4.64], [0.52, 1.28, 8.06], [10.21, 1.8, 5.72], [8.86, 6.19, 0.5], [5.72, 4.22, 10.05], [9.25, 9.62, 8.7], [3.39, 1.21, 7.71], [10.29, 9.9, 6.57], [0.12, 7.88, 10.07], [7.09, 10.04, 3.1], [0.49, 10.07, 4.22], [5.75, 5.89, 5.75], [9.59, 7.98, 5.32], [7.23, 1.87, 4.86]], "P": [[3.87, 4.98, 4.65], [10.17, 0.29, 1.99], [2.24, 8.73, 10.12], [6.34, 2.45, 0.83], [2.1, 3.08, 1.66], [4.19, 0.4, 2.6], [8.3, 6.73, 2.79], [5.65, 8.12, 6.01], [7.15, 0.47, 8.71], [8.38, 7.34, 8.82], [1.07, 7.94, 3.93]]}}, "density": {"method": "The volume that VASP's r²SCAN gave after the learned potential's quench.", "known_error": "Against 31 measured amorphous metals it was 3% high on average, and its root-mean-square error in a change was 9%.", "g_per_cm3": 8.47}}